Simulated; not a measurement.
{"formula": "LiCo5Al6", "space_group": "Cmmm", "property": "orbital make-up of the electronic states", "method": {"name": "r²SCAN, with Löwdin's projections of the states", "program": "our DFT code", "known_error": "In our tests on 61 crystals, our DFT code and VASP agreed within 0.05 eV on a centre and 1 point on a share nine times in ten, but another choice of orbitals often changes a share by 10 to 60% of itself, and typically moves a centre by 0.1 eV, or by 0.3 for an early metal's d and 0.7 for a metal's p."}, "notes": ["Our DFT code projects the states on free atoms' orbitals, made orthogonal by Löwdin's method, and our own script averages over energy, so counts and shares are approximate.", "A shell's centre is the mean energy of the middle 80% of its filled states, over all its element's atoms, and its marks are the means around their 10% and 90% points. Its count includes its share of the bonds, so a formally empty shell has one too.", "Energies are from the Fermi level, and states are counted down to −12 eV, or −17 for Al 3p. A shell may have gaps between its marks, so its centre is a mean and needn't be a level. Weight in a distant band can pull a mark far out, and the centre too.", "Densities of states are of both spins, and are converged to about 5%, except beside narrow peaks and in dips. Those at the Fermi level are averaged over about 0.1 eV, so beside a steep edge they take in its tail.", "The rest of the states lies in shells that aren't named, such as most elements' outer s, or in no orbital, as between the atoms. Most metals' empty p shells aren't projected on, so their neighbours' counts and shares take in part of that weight.", "The remaining notes are on the crystal's structure and ground state.", "r²SCAN puts the magnetic metals Cr, Fe and Co too low in energy beside many of their compounds, so one that has been made can seem unstable, most of all where that element is among its competing phases.", "r²SCAN can give a metal moments that are too large, or that the real one lacks, and can choose the wrong order."], "caution": "The crystal's structure or ground state is in some doubt; see the notes after the results.", "values": {"filled_shells": {"Co 3d": {"electrons_per_atom": 8.1, "centre_eV": -1.86, "lower_mark_eV": -3.8, "upper_mark_eV": -0.8}, "Al 3p": {"electrons_per_atom": 2.4, "centre_eV": -4.09, "lower_mark_eV": -7.9, "upper_mark_eV": -1.3}}, "states_at_the_fermi_level_per_eV_per_atom": 0.34, "mean_states_per_eV_per_atom_in_ranges_from_the_fermi_level": {"−1.5 to 0 eV": 1.15, "−0.3 to 0 eV": 0.37, "0 to 0.3 eV": 0.35, "0 to 1.5 eV": 0.38}, "shares_at_the_fermi_level_percent": {"Co 3d": 62, "Al 3p": 26, "the rest": 12}, "states_at_the_fermi_level_per_eV_per_atom_of_its_element": {"Co 3d": 0.51, "Al 3p": 0.17}}, "structure": {"cell": {"a": 4.074, "b": 12.243, "c": 5.608}, "sites": [["Li", "2a", 0, 0, 0], ["Co", "2d", 0, 0, 0.5], ["Co", "4i", 0, 0.3336, 0], ["Co", "4j", 0, 0.3351, 0.5], ["Al", "4l", 0, 0.5, 0.2544], ["Al", "8n", 0, 0.1699, 0.2535]], "relaxed_in": "r²SCAN", "starting_structure": "a calculated one from the Alexandria database"}, "ground_state": {"method": "r²SCAN", "program": "our DFT code", "energy_above_hull_meV_per_atom": 35, "magnetic_order": "ferrimagnetic", "kind_of_order_is_decided_in_this_method": false}, "notes_on_the_results": {"notes": ["Within 1.5 eV of the Fermi level the density of states, per eV and atom and averaged over about 0.1 eV, is highest (2.39) at −1.35 eV. It stays above half of that from −1.73 to −0.88 eV, which reaches beyond those 1.5 eV. Within 1.5 eV of the Fermi level it is lowest (0.29) at the upper end of that range.", "The remaining notes are on the crystal's structure and ground state.", "The magnetic order is undecided, since the lowest states are too close to rank with confidence."]}, "run_times": {"this_property": ["Our DFT code, r²SCAN single point with density of states (12 atoms, 567 k-points, 3,468-point k-mesh for the density of states, spin-polarised): 2.1 min on 16 vCPUs (Intel Xeon)."]}}